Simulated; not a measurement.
{"formula": "Sr3AlP3", "space_group": "Cmce", "property": "point defect", "of": {"defect": "C on P's site", "site": ["P", "8f", 0, 0.2075, 0.4003]}, "method": {"name": "HSE06 supercell at one k-point, with the atoms held where r²SCAN+rVV10 left them after a search in PBEsol, and corrected for its size", "program": "VASP 6.6.1, with our DFT code for the band gap and the permittivities, and pydefect 0.10.1 for the correction"}, "notes": ["Charges from +3 to −1 were calculated, in a supercell of 56 atoms whose images lie 9.9 Å apart. There, at one mean-value k-point, away from Γ, VASP relaxed 17 defect structures with PBEsol, and then, with r²SCAN+rVV10, the best at each charge that the defect held. A relaxation stops, often at its first step in the second functional, once it is predicted to gain under 4 meV more in the first or 8 meV in the second, and that gain is counted. One that runs out of steps may have up to 50 meV left. The size correction (after Kumagai and Oba) uses a static permittivity of 14.5 to 16.3 by axis. Of two sites it is on the one that is lowest at a charge of −1, by 1.09 eV in PBEsol. Its other charges were started only there, and on another site its levels may differ.", "VASP then ran HSE06 on six of the defect's structures and on the perfect cell, with the atoms held. Those are the states that were stable in r²SCAN or might become so, and the hybrid hasn't tested any other charge. The valence-band top is the perfect cell's highest level, moved by r²SCAN's step from its k-point to the true top, and the gap of 1.8 eV is HSE06's by our DFT code.", "Only the nearest neighbours are listed, so longer bonds may be left out.", "The remaining notes are on the crystal's structure and ground state.", "The gap in r²SCAN+rVV10 is typically 20 to 30% too narrow, by our tests."], "caution": "Some of these results are doubtful; see the notes after them.", "values": {"host_band_gap_eV": 1.79, "stable_charges": null, "transition_levels": [{"charges": "+2/0", "above_valence_band_eV": null, "below_conduction_band_eV": null}, {"charges": "0/-1", "above_valence_band_eV": 0.71, "below_conduction_band_eV": 1.09}]}, "structure": {"cell": {"a": 18.642, "b": 6.435, "c": 12.372}, "sites": [["Sr", "8f", 0, 0.1688, 0.1529], ["Sr", "16g", 0.1772, 0.1848, 0.8684], ["Al", "8d", 0.4159, 0, 0], ["P", "8f", 0, 0.2075, 0.4003], ["P", "16g", 0.1576, 0.2004, 0.6189]], "relaxed_in": "r²SCAN+rVV10", "starting_structure": "a calculated one from the Alexandria database"}, "ground_state": {"method": "r²SCAN+rVV10", "program": "our DFT code", "energy_above_hull_meV_per_atom": 0, "magnetic_order": "none"}, "notes_on_the_results": {"notes": ["The study in r²SCAN has these doubts. The closed shell at a charge of +1 came out unstable beside a stable open one, from whose structure it wasn't started. So a lower form or spin of it may have been missed, and its energy and levels aren't settled. The hybrid ran only on its structures, so a level beside a charge of +1 isn't settled here either.", "As the Fermi level rises through the gap, the defect's charge seems to go from +2 to 0, then −1. (+2/0) isn't settled, and came out 0.32 eV above the valence-band top and 1.48 eV below the conduction-band bottom. It takes more than one electron at once, but there the charge +1 lies 0.09 eV higher, so near that a negative U isn't shown. (0/−1) lies 0.71 eV above the valence-band top and 1.09 eV below the conduction-band bottom.", "Counting from the valence-band top, the study from r²SCAN+rVV10's energies, in the same gap, has (+2/0) at 0.19 eV; (0/−1) at 0.74 eV. Not all of that study's levels are settled.", "At a charge of −1, it has 2 Al at 1.98 Å and 5 Sr at 2.75 to 3.52 Å, where P had 2 Al at 2.40 Å and 5 Sr at 3.04 to 3.40 Å. At a charge of 0, with one unpaired electron and 67% of the atoms' spin on one C, it has 2 Al at 2.03 Å and 5 Sr at 2.84 to 3.53 Å, where P had 2 Al at 2.40 Å and 5 Sr at 3.04 to 3.40 Å. At a charge of +2, with one unpaired electron and 76% of the atoms' spin on one C and one P, it has 1 P at 1.85 Å, 2 Al at 1.91 Å and 1 Sr at 2.74 Å, where P had 2 Al at 2.40 Å and 5 Sr at 3.04 to 3.40 Å (of which 4 Sr are now 4.26 to 4.66 Å away), and lies 1.7 Å off the site.", "The remaining notes are on the crystal's structure and ground state.", "Learned potentials relaxed some other structures of this formula and put them higher, and DFT didn't calculate them, so one may still be lower."], "on_the_method": {"known_error": "Only two deep acceptors' levels were checked, which were 0.06 and 0.13 eV deeper than measured."}}, "run_times": {"this_property": ["Our DFT code, r²SCAN single point (28 atoms, 12 k-points): 15 s on 4 vCPUs (AMD EPYC).", "Our DFT code, r²SCAN single point (28 atoms, 48 k-points): 19 s on 16 vCPUs (AMD EPYC).", "Our DFT code, r²SCAN single point with band energies (28 atoms, 12 k-points, bands at 31 k-points): 17 s on 16 vCPUs (AMD EPYC).", "Our DFT code, r²SCAN single point with band energies (28 atoms, 12 k-points, bands at 4 k-points): 19 s on 4 vCPUs (AMD EPYC).", "Our DFT code, HSE06 single point (28 atoms, 12 k-points): 90 s on 32 vCPUs (AMD EPYC).", "Our DFT code, r²SCAN single point with band energies (28 atoms, 45 k-points, bands at 4 k-points): 10 s on 16 vCPUs (AMD EPYC).", "Our DFT code, r²SCAN DFPT Γ-point phonons, permittivity and Born charges with their ground state (28 atoms, 45 k-points, further k-points of its own for the field's response): 3.6 min on 16 vCPUs (AMD EPYC).", "pydefect, finite-size charge corrections, 28 runs: 2 to 4 s each on 4 vCPUs (AMD EPYC), summing to 83 s.", "Its runs, timed or not, include those on the perfect crystal, and the semilocal search for the defect's structures."]}}